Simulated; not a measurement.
{"formula": "Fe3Sn", "space_group": "I4/mmm", "property": "magnetic ground state among collinear orders", "method": {"name": "r²SCAN", "program": "dft", "known_error": "On metals of V to Ni other than oxides and halides in our tests, it told rightly whether a magnet has a net moment or is an antiferromagnet in 82 of 96, made strong magnets' net moments 14% too large on average, and gave moments to 13 of 22 that have no magnetic order. Its competing phases and elements may have used any of our builds. Put on one zero, their energies agreed within 0.13 meV per atom in nine of ten, but about one magnetic run in fifty ended in another state."}, "notes": ["The moments are spins alone, and a site's is that within a sphere whose radius is about 0.4 of its atom's shortest bond.", "A label such as Fe1 counts that element's sites, in the structure's order.", "The values with spin–orbit coupling rest on a further run, with no atom moved and the spins started along c. All the others leave it out.", "Moments that are too large can reverse the polarisation's sign, as they do in iron.", "r²SCAN puts the magnetic metals Cr, Fe and Co too low in energy beside many of their compounds, so one that has been made can seem unstable, most of all where that element is among its competing phases. r²SCAN puts grey tin, the reference for Sn, about 0.1 eV per atom too far below white tin, the metal (against the real difference in Mehl et al., arXiv:2010.07168). So a metal's formation energy can be about 0.1 eV too high for each Sn atom, as our fit to measured intermetallics also finds, with a wide scatter. That changes its energy above the hull only where elemental Sn is a competing phase.", "In our tests r²SCAN made most magnetic metals' net moments too large, a few by over half. A weak moment can be several times too large, and even a large one may not be real."], "caution": "Some of these results are doubtful; see the notes after them.", "structure": {"cell": {"a": 3.99, "c": 6.988}, "sites": [["Fe", "2a", 0, 0, 0], ["Fe", "4d", 0, 0.5, 0.25], ["Sn", "2b", 0, 0, 0.5]], "relaxed_in": "r²SCAN", "starting_structure": "a calculated one from the Open Quantum Materials Database"}, "values": {"magnetic_order": "ferromagnetic", "kind_of_order_is_decided_in_this_method": true, "net_moment_μB_per_formula_unit": 7.86, "magnetisation_T": 1.65, "site_moments_μB": {"Fe1": 2.8, "Fe2": 2.74, "Sn": -0.07}, "spin_polarisation_at_fermi_level_percent": -47, "with_spin_orbit": {"sizes_of_spin_moments_μB": {"Fe": 2.77}, "net_spin_moment_μB_per_formula_unit": 7.89}, "without_it_on_the_same_k_points": {"sizes_of_spin_moments_μB": {"Fe": 2.77}, "net_spin_moment_μB_per_formula_unit": 7.89}, "list_of_orders": [{"order": "parallel spins", "energy_meV_per_magnetic_atom": 0}, {"order": "spins opposed in 1/4 of the Fe1–Fe2 pairs at 2.65 Å, half of the Fe2–Fe2 pairs at 2.82 Å and none at 3.50 Å", "energy_meV_per_magnetic_atom": 102}, {"order": "spins opposed in 1/4 of the Fe1–Fe2 pairs at 2.65 Å, half of the Fe2–Fe2 pairs at 2.82 Å and half at 3.50 Å", "energy_meV_per_magnetic_atom": 127}, {"order": "spins opposed in all of the Fe1–Fe2 pairs at 2.65 Å, none of the Fe2–Fe2 pairs at 2.82 Å and none at 3.50 Å", "energy_meV_per_magnetic_atom": 368}]}, "measured": ["Measured on Fe3Sn (P63/mmc): net moment 1.7 μB/atom (at 2 K, by SQUID magnetometry, on a single crystal).", "Measured on Fe3Sn (P63/mmc): saturation magnetisation 1.48 T (300 K).", "Measured on Fe3Sn (P63/mmc): saturation moment per atom 1.7 μB (single crystal, 2 K, SQUID magnetometry)."], "ground_state": {"method": "r²SCAN", "program": "dft", "energy_above_hull_meV_per_atom": 119}, "notes_on_the_results": {"notes": ["By their coarse meshes of k-points, the list's energies can be several meV off.", "The polarisation is averaged over about 0.1 eV, and is negative since it favours the minority spin.", "Another structure of this formula, a measured one (COD 1538363) in space group P6_3/mmc, lies 54 meV per atom below the crystal.", "This is the lowest state found from 16 collinear starts. The list's distances and energies, per Fe, are from rougher runs with fewer k-points, on the structure relaxed from parallel spins. One opposed order ends in a cell of another shape, which differs from this one by a strain of up to 18%, and lies 57 meV per Fe above this state. That isn't a coupling of the spins. An order that turns over less often, as with two layers up and two down, or unevenly, as with one spin in four, lies closer to parallel spins, at +67 meV per Fe with the full k-points, but isn't counted as the best other state. The list leaves out further states, from +166 up."]}}